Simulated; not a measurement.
{"formula": "Sb2S3", "space_group": "Pnma", "property": "the elastic constants, and the bulk, shear and Young's moduli", "method": {"name": "small strains, starting from the crystal as relaxed in r²SCAN+D4", "program": "our DFT code", "run_in": "r²SCAN+D4", "as_run": ["Our DFT code strained the relaxed crystal, in r²SCAN+D4."], "by_quantity": ["bulk modulus: r²SCAN+D4, Hill's mean"], "in_general": "The cell is strained slightly along each independent direction, its atoms are relaxed, and the elastic constants are read from the stresses, in the ground state's own method and magnetic order. The moduli are Hill's means for a dense polycrystal at 0 K. They say how a perfect crystal gives at first, and nothing of when it yields or breaks. Our DFT code, VASP or ABINIT gives the forces and stresses, and our own scripts fit the constants to them. Outside our DFT code they also relax the atoms, and they correct VASP's stress for its cutoff.", "caveats": ["The moduli of chains, molecules or separate atoms can depend strongly on how dispersion forces are treated. In our tests on seven such crystals, rVV10 multiplied r²SCAN's bulk modulus by 1.0 to 2.1, most in a noble gas and least in those with hydrogen bonds."]}, "notes": ["Our DFT code strained the relaxed crystal, in r²SCAN+D4.", "The moduli of chains, molecules or separate atoms can depend strongly on how dispersion forces are treated. In our tests on seven such crystals, rVV10 multiplied r²SCAN's bulk modulus by 1.0 to 2.1, most in a noble gas and least in those with hydrogen bonds."], "structure": {"cell": {"a": 11.543, "b": 3.84, "c": 11.248}, "sites": [["Sb", "4c", 0.0303, 0.25, 0.1733], ["Sb", "4c", 0.3537, 0.25, 0.9653], ["S", "4c", 0.0493, 0.25, 0.6218], ["S", "4c", 0.2035, 0.25, 0.3099], ["S", "4c", 0.376, 0.25, 0.561]], "relaxed_in": "r²SCAN+D4", "starting_structure": "a measured one from the Crystallography Open Database"}, "values": {"bulk_modulus_in_GPa": 27, "shear_modulus_in_GPa": 16, "Young's_modulus_in_GPa": 40}, "notes_on_the_results": {"notes": ["Elastic constants in GPa (atoms relaxed under strains of about 1%, x along a and y in the plane of a and b): C₁₁ = 30.2, C₁₂ = 15.3, C₁₃ = 11.7, C₂₂ = 97.2, C₂₃ = 24.5, C₃₃ = 42.0, C₄₄ = 31.0, C₅₅ = 12.7, C₆₆ = 8.3.", "A polycrystal, by Hill's mean: bulk modulus 26.6 GPa, shear modulus 16.0 GPa, Young's modulus 40.0 GPa, Poisson's ratio 0.25.", "A scan of these strained cells with the program dftd4 found no sharp step in D4."]}, "run_times": {"this_calculation": ["Our DFT code, r²SCAN+D4 relaxation in a fixed cell for the elastic constants, 7 runs (20 atoms, 40 k-points): from 38 s (4 steps) to 5.2 min (7 steps) on 16 vCPUs (Intel Xeon), summing to 10 min.", "dftd4, D4 dispersion coefficients under strain (20 atoms): 1 s on 4 vCPUs (AMD EPYC).", "Together these used 2.8 vCPU-hours."]}}